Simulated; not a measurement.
{"material": "amorphous Sn₆₈Zn₃₂ oxide", "nominal_atomic_percent": {"O": 62.69, "Sn": 25.37, "Zn": 11.94}, "how_its_cells_were_made": "The learned potential PET-MAD-S 1.6 cooled 6 melts of about 100 atoms (starting temperature 3300 to 3600 K) at 76 to 220 K/ps, with its pressure corrected to DFT's, to 45% of their starting temperature, and then to 300 K in a few ps. VASP, in r²SCAN+rVV10 without spin, then relaxed each glass's atoms and volume at 0 K. Springs kept the hot anions from pairing. So fast a quench leaves more disorder than a real glass has, and the composition may really crystallise or unmix.", "cell": "Number 6 of 6. One cell's values scatter about the glass's.", "atoms_in_the_cell": {"O": 64, "Sn": 26, "Zn": 12}, "structure": {"method": "A learned potential's quench, last relaxed in r²SCAN+rVV10 by our DFT code.", "cubic_cell_side_angstrom": 10.792, "positions_angstrom": {"O": [[0.12, 4.95, 2.77], [5.31, 10.42, 0.59], [8.79, 3.1, 3.08], [3.04, 8.63, 3.8], [9.9, 2.62, 0.66], [0.81, 0.85, 1.47], [10.43, 10.45, 6.74], [5.12, 1.32, 8.11], [7.13, 7.87, 5.19], [2.0, 8.44, 6.54], [6.81, 2.34, 4.6], [1.35, 1.79, 6.9], [10.49, 7.37, 7.17], [9.61, 5.37, 5.25], [9.83, 1.71, 8.79], [0.86, 2.62, 4.07], [9.32, 10.57, 0.96], [10.43, 9.97, 9.35], [7.0, 1.43, 1.6], [9.83, 2.6, 6.03], [3.95, 1.34, 5.84], [5.1, 6.64, 4.12], [1.42, 7.38, 8.98], [6.22, 4.26, 1.7], [9.89, 8.54, 4.7], [5.51, 0.12, 3.58], [7.36, 3.4, 6.96], [7.24, 3.24, 10.09], [4.95, 4.05, 5.97], [3.65, 6.58, 1.63], [8.35, 8.87, 7.49], [9.15, 6.99, 9.59], [9.01, 5.01, 0.74], [1.23, 4.59, 6.67], [1.77, 1.6, 9.61], [6.69, 6.03, 9.94], [2.74, 4.71, 4.18], [4.6, 9.4, 5.9], [1.68, 10.63, 4.87], [4.16, 6.45, 6.83], [5.8, 8.75, 8.0], [9.23, 7.59, 2.12], [0.85, 4.31, 9.55], [3.27, 3.27, 8.26], [1.25, 6.75, 4.23], [7.52, 9.63, 2.67], [3.69, 5.18, 10.3], [0.65, 8.94, 2.69], [0.81, 6.32, 0.56], [7.06, 5.07, 4.49], [4.39, 2.8, 2.96], [2.39, 9.02, 0.36], [4.44, 2.15, 0.08], [4.05, 7.79, 9.51], [6.48, 6.95, 1.67], [3.13, 0.54, 2.7], [1.97, 3.52, 1.19], [7.36, 0.5, 6.51], [9.61, 0.47, 3.88], [9.56, 4.61, 8.07], [7.51, 0.36, 9.53], [7.42, 6.26, 7.23], [7.44, 8.56, 10.57], [2.84, 10.08, 8.35]], "Sn": [[7.27, 7.68, 8.75], [8.21, 6.84, 0.62], [10.76, 0.88, 10.49], [3.24, 6.6, 3.6], [3.78, 10.56, 4.49], [8.36, 3.67, 5.08], [8.91, 7.28, 5.95], [0.19, 4.38, 0.84], [1.16, 8.69, 4.7], [5.87, 5.92, 5.86], [10.71, 6.09, 8.73], [7.35, 10.37, 0.6], [5.87, 2.14, 6.4], [5.3, 5.67, 0.65], [0.77, 9.11, 7.97], [2.56, 7.08, 10.69], [9.52, 9.51, 2.75], [0.72, 4.72, 4.67], [3.89, 8.35, 7.49], [4.88, 1.21, 1.88], [2.89, 3.26, 10.23], [3.1, 1.28, 7.78], [0.2, 1.09, 5.35], [0.13, 3.14, 7.81], [8.76, 0.07, 7.97], [7.92, 3.28, 1.19]], "Zn": [[6.56, 7.89, 3.33], [3.23, 4.57, 6.76], [10.36, 1.92, 2.59], [6.53, 9.53, 6.3], [7.7, 4.36, 8.62], [7.4, 0.71, 3.7], [2.53, 2.88, 3.03], [4.01, 9.62, 10.27], [1.94, 10.12, 1.81], [5.7, 3.91, 3.65], [0.21, 6.89, 2.39], [6.06, 1.82, 9.68]]}}, "density": {"method": "The volume that VASP's r²SCAN+rVV10 gave after the learned potential's quench.", "known_error": "It was 4% from the measured density (root mean square) in 45 oxide glasses and dense films.", "g_per_cm3": 6.47}, "thermal_conductivity": {"method": "Calculated by the harmonic theory of Allen and Feldman, in r²SCAN+rVV10 without spin, by our plane-wave PAW DFT code. That relaxed the cell's atoms again at its volume, to 0.003 eV/Å, and found its force constants by perturbation theory, at 500 eV and Γ. They were interpolated to 4×4×4 wavevectors, with the long-ranged forces of the Born charges. A mode's diffusivity sums its couplings to the others by the heat flux, and we gave that sum's delta function a Gaussian's standard deviation of 1 meV, which is four spacings of the lower half of the modes. The modes have Bose–Einstein statistics, and the structure is frozen at every temperature. Anharmonicity, the long free paths of sound waves, any electrons' heat and a film's interfaces are left out.", "known_error": "It usually reads low, and it failed its check on films. For about 55 bulk oxide glasses at room temperature, it gave a median 0.8 of the measured value, and 0.65 to 1.1 for eight in ten. About a quarter of those were measured as diffusivities, which we multiplied by our own heat capacities. For 19 oxide and nitride films the median was 0.8 too, but that range was 0.5 to 1.6, and it predicted the changes between one laboratory's films no better than assuming none. In–Zn and In–Ga–Zn oxides read 0.45 to 0.75, and no oxide of Hf or Zr could be checked. Other temperatures are nearly unchecked, and the cold values can be much lower still, as Si₃N₄'s was at 100 K.", "at_300_k_w_per_m_k": 0.867, "along_x_y_and_z_at_300_k_w_per_m_k": [0.948, 0.817, 0.836], "by_temperature_w_per_m_k": {"100 K": 0.466, "150 K": 0.627, "200 K": 0.737, "250 K": 0.814, "300 K": 0.867, "400 K": 0.932, "500 K": 0.968, "600 K": 0.989}}, "dielectric_response": {"method": "Perturbation theory in r²SCAN+rVV10 by our DFT code, on a shifted 2×2×2 mesh, with the ions' part from the harmonic modes at Γ. One soft mode can dominate that part in a cell.", "known_error": "These weren't themselves checked against measurements. In 356 oxide cells both constants were a median 2% above those of a method in VASP, whose static constant erred by about 25% against measured oxides. That one was 1.6 to 1.8 times too high for five of nine films with much La or Zr, and only 0.4 to 0.6 of the four highest measured constants, those of Nb₂O₅, SrTa₂O₆, LaLuO₃ and a bismuth borate.", "electronic_dielectric_constant": 4.36, "static_dielectric_constant": 14.5, "mean_born_charges_e": {"O": -2.09, "Sn": 4.12, "Zn": 2.23}}, "notes_on_the_results": {"remarks": ["1 of the 6 melts showed Bragg peaks at first, and ended amorphous only when cooled again, faster."]}, "run_times": ["r²SCAN+rVV10 relaxation, perturbation theory with a field and Allen–Feldman sums in our DFT code (102 atoms): 596 s on 16 vCPUs (AMD EPYC)."]}